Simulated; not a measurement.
{"formula": "CaMg30CoO32", "space_group": "P4/mmm", "property": "relaxed structure and formation energy", "method": {"name": "r²SCAN+U (U = 2.3 eV on Co)", "program": "dft", "known_error": "On oxides and halides with a U in our tests, it missed measured formation enthalpies by 0.03 eV per atom and volumes by 1% on average. Its competing phases and elements may have used any of our builds. Put on one zero, their energies agreed within 0.13 meV per atom in nine of ten, but about one magnetic run in fifty ended in another state."}, "notes": ["A learned potential took the relaxation's first steps, and DFT finished it. No distortion of lower symmetry was looked for, except any that an order of spins or orbitals brings, so the crystal may be unstable against one.", "The hull is built from a list of measured and predicted phases of these elements, in the same method. Most of those were relaxed by a learned potential and then loosely by DFT, which in a few left the potential's cell as it was.", "The energies of the metals with a U, and of O₂, F₂ and Cl₂, each have a shift that is fitted to measured formation enthalpies.", "A label such as Mg1 counts that element's sites, in the structure's order.", "The formation energy is relative to fcc Ca, hcp Mg, Co's fitted energy and O₂'s fitted energy.", "Our list of phases has no other structure of this formula, so none was compared.", "The relaxed crystal is itself among the listed phases, one from the Materials Project.", "In our tests on oxides, the gap in r²SCAN with a U missed measured ones by 0.5 eV on average, and was about as often too wide as too narrow.", "r²SCAN+U can choose the wrong magnetic order, or give one to a crystal that really has none."], "caution": "Some of these results are doubtful; see the notes after them.", "structure": {"cell": {"a": 8.459, "c": 8.46}, "sites": [["Ca", "1a", 0, 0, 0], ["Mg", "1b", 0, 0, 0.5], ["Mg", "1d", 0.5, 0.5, 0.5], ["Mg", "2e", 0, 0.5, 0.5], ["Mg", "2f", 0, 0.5, 0], ["Mg", "4j", 0.2531, 0.2531, 0], ["Mg", "4k", 0.2504, 0.2504, 0.5], ["Mg", "8s", 0.2531, 0, 0.253], ["Mg", "8t", 0.2504, 0.5, 0.2503], ["Co", "1c", 0.5, 0.5, 0], ["O", "2g", 0, 0, 0.2626], ["O", "2h", 0.5, 0.5, 0.2536], ["O", "4i", 0, 0.5, 0.2523], ["O", "4l", 0.2625, 0, 0], ["O", "4m", 0.2521, 0, 0.5], ["O", "4n", 0.2492, 0.5, 0], ["O", "4o", 0.2504, 0.5, 0.5], ["O", "8r", 0.2502, 0.2502, 0.2497]], "relaxed_in": "r²SCAN+U (U = 2.3 eV on Co)", "before_relaxation": {"source": "a calculated one from the Materials Project", "space_group": "P4/mmm", "cell": {"a": 8.566, "c": 8.556}, "sites": [["Ca", "1a", 0, 0, 0], ["Mg", "1b", 0, 0, 0.5], ["Mg", "1d", 0.5, 0.5, 0.5], ["Mg", "2e", 0, 0.5, 0.5], ["Mg", "2f", 0, 0.5, 0], ["Mg", "4j", 0.2532, 0.2532, 0], ["Mg", "4k", 0.2499, 0.2499, 0.5], ["Mg", "8s", 0.2526, 0, 0.2524], ["Mg", "8t", 0.25, 0.5, 0.2493], ["Co", "1c", 0.5, 0.5, 0], ["O", "2g", 0, 0, 0.2622], ["O", "2h", 0.5, 0.5, 0.2507], ["O", "4i", 0, 0.5, 0.2516], ["O", "4l", 0.262, 0, 0], ["O", "4m", 0.2514, 0, 0.5], ["O", "4n", 0.2484, 0.5, 0], ["O", "4o", 0.2505, 0.5, 0.5], ["O", "8r", 0.2499, 0.2499, 0.2496]]}}, "values": {"formation_energy_eV_per_atom": -2.982, "energy_above_hull_meV_per_atom": 17, "band_gap_eV": 3.64, "density_g_per_cm3": 3.68, "volume_Å3_per_atom": 9.46, "magnetic_order": "ferromagnetic", "kind_of_order_is_decided_in_this_method": false, "net_moment_μB_per_formula_unit": 3.0, "dimensions_of_bonding": 3, "is_polar": false, "nearest_neighbours_Å": {"Mg–O": 2.01, "Co–O": 2.12, "Ca–O": 2.22}, "neighbours": {"Ca": "6 O at 2.22 Å [CaO₆ octahedron]", "Mg1, Mg2, Mg3 and Mg4": "6 O at 2.01 to 2.13 Å [MgO₆ octahedron]", "Mg5, Mg6, Mg7 and Mg8": "6 O at 2.09 to 2.14 Å [MgO₆ octahedron, angles 87 to 94°]", "Co": "6 O (4 at 2.12 and 2 at 2.15 Å) [CoO₆ octahedron]", "O1 and O4": "5 Mg at 2.01 to 2.14 Å and 1 Ca at 2.22 Å", "O2 and O6": "5 Mg at 2.08 to 2.12 Å and 1 Co at 2.12 to 2.15 Å", "O3, O5, O7 and O8": "6 Mg at 2.09 to 2.13 Å"}, "shortest_distances_of_other_pairs_Å": {"Mg–Co": 2.95, "Mg–Mg": 2.95, "Ca–Mg": 3.03}, "lowest_mixture_of_other_formulas": [{"formula": "MgO", "space_group": "Fm-3m", "share_of_atoms": 0.844, "formation_energy_eV_per_atom": -3.047, "structure_is_from": "the Materials Project"}, {"formula": "Mg3CoO4", "space_group": "Pm-3m", "share_of_atoms": 0.125, "formation_energy_eV_per_atom": -2.597, "structure_is_from": "the Materials Project"}, {"formula": "CaO", "space_group": "Fm-3m", "share_of_atoms": 0.031, "formation_energy_eV_per_atom": -3.293, "structure_is_from": "the Materials Project"}], "energy_above_that_mixture_meV_per_atom": 17}, "notes_on_the_results": {"notes": ["Through its 6 O, Ca shares edges with 12 Mg, and corners with 6 Mg. Through its 6 O, each Mg shares edges with 0 to 1 Ca, 10 to 12 Mg and 0 to 1 Co, and corners with 0 to 2 Ca, 2 to 6 Mg (Mg–O–Mg 176 to 180°) and 0 to 2 Co. Through its 6 O, Co shares edges with 12 Mg, and corners with 6 Mg.", "The magnetic order is undecided, since the lowest states are too close to rank with confidence. The spins lie 8.5 Å or more apart and hardly couple, so they would be paramagnetic at all but the lowest temperatures.", "Occupations of the d shells' natural orbitals, out of 1 for each spin, with U = 2.3 eV on Co: Co, majority 1.00 × 5 and minority 0.99 × 2, 0.13 × 2, 0.05.", "The electrons with a U may settle in several states, and this is the lowest that a search found in this cell. The orbitals with a U have less symmetry than the starting structure, and the atoms were free to follow.", "Whether the band gap is direct is left open, since the calculated cell is nearly 32 copies of a smaller one, whose bands it folds together."]}, "run_times": {"relaxation_and_ground_state": ["The learned potential PET-OMat, first guess at the structure, which DFT may not use (64 atoms): 9 s on 4 vCPUs (AMD EPYC).", "r²SCAN+U single point (64 atoms, 3×3×3 k-mesh, spin-polarised): 70 s on 16 vCPUs (Intel Xeon).", "r²SCAN+U search for the lowest filling of the orbitals (64 atoms, 4 k-points, spin-polarised, light settings): 5.0 min on 16 vCPUs (Intel Xeon).", "r²SCAN+U search for the lowest filling of the orbitals (64 atoms, 4 k-points, spin-polarised, light settings): 57 s on 4 vCPUs (Intel Xeon).", "r²SCAN+U single point, 16 runs: from 19 s (64 atoms, 12 k-points, spin-polarised, light settings) to 81 s (64 atoms, 16 k-points, spin-polarised) on 16 vCPUs, summing to 9.1 min.", "r²SCAN+U relaxation, 4 runs (spin-polarised): from 43 s (64 atoms, 3×3×3 k-mesh, 5 steps) to 2.4 min (128 atoms, 48 k-points, 2 steps) on 16 vCPUs (Intel Xeon), summing to 5.9 min.", "r²SCAN+U single point with band energies, 2 runs (64 atoms, 96 k-points, spin-polarised): 2.7 min (bands at 47 k-points) and 5.0 min (bands at 62 k-points) on 16 vCPUs (Intel Xeon).", "Together these used 7.8 vCPU-hours."]}}